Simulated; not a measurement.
{"material": "amorphous SiO₂/largely crystalline HfO₂ with an oxide layer of 75% Ca and 25% Sn", "family": "dipole layers between amorphous silica and largely crystalline hafnia", "design": {"dopant": "Sn", "codopant": "Ca", "share": 75}, "added_cations_1e14_per_cm2": {"Ca": 5.44, "Sn": 1.81}, "method": "Learned potentials made this structure. NEP89 quenched the two films, and PET-MAD relaxed them, and then, with every mass set to 25 u, melted the middle of the stack at 5000 K, held it at 3200 K for 4.5 ps, cooled it to 1400 K in 9 ps and then to 100 K, and relaxed it. r²SCAN at 500 eV (PAW, Γ point, dipole correction) then relaxed it for up to 12 steps, towards 0.12 eV/Å. Atoms tagged 0 stayed where the potentials put them, and those tagged 2 moved as one body. The undoped stacks' and crystalline oxides' values were calculated beforehand in the DFT code, with the same PAW files. A threshold shift is the vacuum step of a blank, which is the same stack with a layer of HfO₂, less this stack's.", "check_against_measurements": "This method missed its check: for six elements, differences between mean shifts were 0.32 V off, where 0.25 was allowed and predicting no change gives 0.44. That supports a large change's direction, and not its size. The other quantities are unchecked. No measured shift was compared for Ca. No measured shift was compared for Sn.", "limits": "There is no silicon channel, gate metal or fixed charge, and the layer was put at the interface by hand. The potentials have no explicit long-range electrostatics. PET-MAD's energies favour large dipoles more than r²SCAN's do, so it probably exaggerates differences between layers. The slab's free faces can set its gap. The melt's height is fixed by an assumed volume for each oxide, which the added thickness mostly repeats.", "note": "This is one small glass. Its step scatters from glass to glass by 0.6 to 1.2 V, depending on the layer, so only the mean of many is a prediction. A state's shares are as the DFT code divides it among the atoms, and another division would give other shares.", "zero_of_the_shifts": "The blank only adds HfO₂ to HfO₂, which should shift nothing, yet its vacuum step lies 0.26 ± 0.05 V from that of the stack with no layer, for an unknown cause. So the zero of these shifts is unsure by about that much, and those from the blank were mostly more negative than the measured ones.", "threshold_shift_of_all_cells_V": {"mean": -0.666, "standard_error": 0.08, "cells": 123, "mean_from_the_stack_with_no_layer": -0.394}, "r2SCAN": {"vacuum_step_hafnia_less_silica_eV": -0.488, "slab_gap_eV": 3.676, "highest_filled_state_shares": {"Si": 0.0, "O": 0.95, "Hf": 0.04, "Ca": 0.0, "Sn": 0.0}, "lowest_empty_state_shares": {"Si": 0.05, "O": 0.58, "Hf": 0.05, "Ca": 0.06, "Sn": 0.25}, "threshold_shift_V": -1.039, "largest_force_left_eV_per_angstrom": 0.117, "dopants": {"Ca": {"effective_coordination_number": 4.57, "oxygen_bond_angstrom": 2.318, "share_of_its_oxygens_on_Si": 0.55, "share_of_its_oxygens_on_Hf": 0.5}, "Sn": {"effective_coordination_number": 5.1, "oxygen_bond_angstrom": 2.042, "share_of_its_oxygens_on_Si": 0.45, "share_of_its_oxygens_on_Hf": 0.64}}, "Si_O_Si_bridges": 42, "oxygens_on_one_Si": 12, "O_O_bonds": 0}, "structure_from_the_learned_potentials": {"cell_angstrom": [10.5, 10.5, 29.0], "elements": "Si Si O O Si O Si O Si Si O O O O O O Si O O Si O O Si O O O O O Si O O O O Si O O Si Si O O Si O Si Si O O Si Si O O O O O O Si O O O O O O O Si O O Si O Si Si O O Si O O O Hf Hf O Hf Hf O Hf Hf O O O O O O Hf O O O O O O O O O Hf Hf O O O Hf Hf O O O Hf O O O O Hf O Hf O O Hf Hf O Hf Hf Hf Hf O O O O O Hf O Hf O O O O O Hf O O O Hf Ca O O O O O Ca Ca O Ca Ca O O Sn O O Ca Sn", "tags": "101011110001111000100001101100000001100111100011101010011100011000010001112212221112122122111221222121121112122221211122121121211122221121211122111111111111111111", "positions_angstrom": [[1.056, 0.538, 12.646], [3.743, 7.962, 6.275], [8.767, 8.512, 14.66], [6.683, 7.696, 8.17], [8.713, 9.766, 13.632], [1.202, 7.725, 9.674], [8.065, 9.899, 10.905], [2.699, 5.605, 9.337], [7.82, 4.75, 7.328], [2.595, 2.684, 7.604], [5.491, 1.182, 6.441], [5.996, 9.571, 16.23], [2.998, 7.75, 17.994], [7.776, 9.264, 12.405], [6.67, 9.694, 10.02], [7.615, 5.301, 8.846], [2.109, 6.927, 8.584], [10.08, 1.79, 8.44], [6.036, 6.641, 10.6], [6.416, 6.373, 9.054], [4.412, 10.348, 8.403], [3.906, 3.559, 7.923], [4.159, 0.345, 6.867], [6.808, 2.014, 16.01], [8.485, 0.915, 10.907], [9.396, 4.462, 7.164], [3.414, 2.182, 12.63], [4.692, 0.719, 10.88], [6.806, 7.455, 6.558], [1.114, 6.364, 7.452], [6.284, 1.548, 8.937], [2.072, 2.208, 9.04], [2.573, 7.153, 5.422], [4.028, 4.717, 9.044], [5.128, 5.672, 8.391], [0.863, 1.222, 11.172], [10.491, 8.794, 9.4], [6.64, 1.864, 7.372], [7.368, 5.939, 6.302], [2.162, 4.094, 14.223], [4.791, 1.318, 12.402], [6.075, 2.175, 12.682], [3.42, 9.65, 13.955], [9.496, 8.738, 6.63], [3.752, 9.564, 5.974], [1.523, 3.654, 6.931], [8.197, 1.845, 15.104], [0.798, 1.25, 9.494], [4.707, 4.335, 10.5], [0.493, 5.216, 5.235], [6.95, 4.664, 12.028], [6.892, 3.44, 7.095], [1.391, 1.585, 13.934], [9.544, 8.254, 8.191], [1.056, 6.641, 5.86], [9.386, 8.962, 10.545], [10.224, 10.297, 13.24], [0.834, 10.167, 9.128], [3.296, 7.754, 7.839], [2.926, 1.389, 6.713], [8.011, 1.134, 6.974], [3.104, 10.454, 15.363], [2.815, 2.65, 14.093], [10.473, 7.84, 5.677], [5.292, 7.533, 5.942], [9.605, 1.288, 6.946], [10.063, 10.273, 6.565], [5.5, 0.233, 9.575], [0.107, 3.94, 6.227], [7.954, 8.522, 6.088], [10.096, 2.412, 5.838], [5.591, 5.348, 11.558], [5.817, 7.384, 18.138], [0.469, 9.331, 20.119], [1.88, 4.031, 21.948], [8.6, 0.53, 23.33], [7.021, 2.361, 18.291], [4.598, 7.536, 21.755], [3.353, 0.532, 23.34], [6.014, 2.282, 22.23], [5.706, 4.098, 18.016], [1.773, 9.228, 18.515], [1.629, 2.211, 18.493], [9.85, 4.034, 21.744], [0.456, 2.19, 20.129], [9.849, 0.533, 21.748], [4.649, 2.286, 23.706], [5.721, 9.451, 19.804], [4.599, 0.536, 21.752], [0.766, 5.782, 22.23], [0.36, 6.135, 15.759], [8.49, 2.351, 19.754], [0.522, 3.937, 18.122], [9.848, 7.533, 21.745], [1.879, 7.534, 21.95], [7.951, 0.514, 18.112], [9.897, 2.285, 23.704], [7.457, 9.283, 23.754], [7.456, 5.778, 23.759], [6.918, 9.22, 18.12], [6.014, 9.282, 22.232], [0.328, 0.549, 18.059], [3.805, 8.125, 14.16], [2.206, 2.282, 23.765], [9.553, 7.473, 19.698], [9.455, 0.496, 19.614], [0.834, 9.205, 16.16], [2.207, 9.283, 23.764], [3.278, 2.54, 19.563], [3.351, 7.532, 23.342], [7.128, 0.532, 21.938], [4.599, 4.04, 21.754], [1.879, 0.532, 21.952], [3.317, 5.627, 19.434], [0.766, 2.282, 22.234], [5.812, 2.269, 20.07], [6.997, 5.7, 17.687], [5.753, 5.798, 20.179], [9.898, 9.278, 23.704], [8.603, 7.529, 23.331], [9.591, 4.13, 19.534], [7.456, 2.28, 23.753], [4.291, 0.562, 19.619], [4.337, 7.456, 19.538], [0.765, 9.282, 22.233], [0.892, 0.675, 15.905], [7.129, 4.032, 21.94], [8.42, 5.863, 19.34], [2.24, 9.914, 12.812], [5.319, 1.041, 17.905], [7.126, 7.53, 21.946], [3.351, 4.032, 23.341], [9.898, 5.78, 23.701], [8.602, 4.03, 23.329], [0.376, 5.798, 20.121], [1.721, 2.359, 16.462], [4.648, 5.783, 23.716], [8.416, 9.156, 19.688], [2.206, 5.783, 23.761], [4.598, 4.156, 19.704], [8.282, 3.943, 17.744], [8.235, 7.732, 17.349], [4.65, 9.285, 23.71], [6.012, 5.78, 22.237], [2.776, 6.166, 13.723], [7.897, 0.513, 14.235], [0.271, 7.702, 18.138], [4.131, 2.443, 15.089], [4.742, 5.707, 12.878], [8.482, 3.258, 14.42], [6.153, 7.794, 14.782], [6.342, 4.054, 14.189], [4.76, 0.014, 13.458], [1.642, 5.923, 18.014], [10.417, 3.917, 15.681], [6.702, 5.824, 15.76], [9.606, 1.497, 15.856], [9.918, 7.791, 16.202], [2.8, 0.454, 18.158], [3.223, 9.267, 19.987], [7.384, 2.778, 10.983], [5.011, 0.805, 15.93]]}, "structure_after_r2SCAN": {"cell_angstrom": [10.5, 10.5, 29.0], "elements": "Si Si O O Si O Si O Si Si O O O O O O Si O O Si O O Si O O O O O Si O O O O Si O O Si Si O O Si O Si Si O O Si Si O O O O O O Si O O O O O O O Si O O Si O Si Si O O Si O O O Hf Hf O Hf Hf O Hf Hf O O O O O O Hf O O O O O O O O O Hf Hf O O O Hf Hf O O O Hf O O O O Hf O Hf O O Hf Hf O Hf Hf Hf Hf O O O O O Hf O Hf O O O O O Hf O O O Hf Ca O O O O O Ca Ca O Ca Ca O O Sn O O Ca Sn", "tags": "101011110001111000100001101100000001100111100011101010011100011000010001112212221112122122111221222121121112122221211122121121211122221121211122111111111111111111", "positions_angstrom": [[0.779, 0.584, 12.516], [3.743, 7.962, 6.275], [8.394, 8.59, 14.564], [6.683, 7.696, 8.17], [8.449, 9.801, 13.508], [1.197, 7.73, 9.671], [7.995, 9.891, 10.812], [2.692, 5.607, 9.33], [7.82, 4.75, 7.328], [2.595, 2.684, 7.604], [5.491, 1.182, 6.441], [5.652, 9.669, 15.926], [2.517, 7.856, 17.715], [7.64, 9.19, 12.254], [6.644, 9.669, 9.903], [7.615, 5.301, 8.846], [2.109, 6.927, 8.584], [10.08, 1.79, 8.44], [5.999, 6.663, 10.583], [6.416, 6.373, 9.054], [4.412, 10.348, 8.403], [3.906, 3.559, 7.923], [4.159, 0.345, 6.867], [6.46, 2.125, 15.729], [8.346, 0.911, 10.94], [9.396, 4.462, 7.164], [3.153, 2.242, 12.392], [4.647, 0.704, 10.838], [6.806, 7.455, 6.558], [1.114, 6.364, 7.452], [6.284, 1.548, 8.937], [2.072, 2.208, 9.04], [2.573, 7.153, 5.422], [4.028, 4.717, 9.044], [5.128, 5.672, 8.391], [0.614, 1.31, 11.077], [10.505, 8.816, 9.382], [6.64, 1.864, 7.372], [7.368, 5.939, 6.302], [1.859, 4.202, 13.894], [4.572, 1.428, 12.28], [5.79, 2.312, 12.706], [3.109, 9.712, 13.754], [9.496, 8.738, 6.63], [3.752, 9.564, 5.974], [1.523, 3.654, 6.931], [7.862, 1.884, 14.874], [0.785, 1.257, 9.441], [4.648, 4.362, 10.513], [0.493, 5.216, 5.235], [6.843, 4.776, 12.127], [6.892, 3.44, 7.095], [1.114, 1.686, 13.725], [9.544, 8.254, 8.191], [1.056, 6.641, 5.86], [9.4, 9.045, 10.515], [9.991, 10.346, 13.218], [0.878, 10.17, 9.098], [3.296, 7.754, 7.839], [2.926, 1.389, 6.713], [8.011, 1.134, 6.974], [2.727, 10.498, 15.143], [2.506, 2.753, 13.822], [10.473, 7.84, 5.677], [5.292, 7.533, 5.942], [9.605, 1.288, 6.946], [10.063, 10.273, 6.565], [5.5, 0.264, 9.55], [0.107, 3.94, 6.227], [7.954, 8.522, 6.088], [10.096, 2.412, 5.838], [5.511, 5.391, 11.54], [5.323, 7.549, 17.85], [-0.05, 9.467, 19.826], [1.338, 4.164, 21.643], [8.057, 0.663, 23.025], [6.545, 2.466, 18.036], [4.056, 7.669, 21.45], [2.811, 0.665, 23.035], [5.472, 2.415, 21.924], [5.196, 4.17, 17.716], [1.288, 9.333, 18.255], [1.128, 2.333, 18.22], [9.308, 4.167, 21.439], [-0.07, 2.35, 19.833], [9.307, 0.666, 21.443], [4.107, 2.419, 23.401], [5.224, 9.588, 19.519], [4.056, 0.669, 21.447], [0.224, 5.915, 21.925], [-0.077, 6.197, 15.551], [7.97, 2.451, 19.504], [0.024, 4.036, 17.818], [9.306, 7.666, 21.44], [1.337, 7.667, 21.645], [7.497, 0.632, 17.818], [9.355, 2.418, 23.399], [6.915, 9.416, 23.449], [6.914, 5.911, 23.454], [6.462, 9.335, 17.87], [5.472, 9.415, 21.927], [-0.136, 0.674, 17.791], [3.506, 8.19, 13.899], [1.664, 2.416, 23.46], [9.021, 7.59, 19.408], [8.962, 0.612, 19.329], [0.433, 9.275, 15.98], [1.665, 9.416, 23.459], [2.775, 2.635, 19.279], [2.809, 7.666, 23.036], [6.586, 0.665, 21.633], [4.057, 4.173, 21.449], [1.336, 0.666, 21.646], [2.824, 5.735, 19.151], [0.224, 2.415, 21.928], [5.292, 2.378, 19.768], [6.47, 5.807, 17.58], [5.27, 5.9, 19.819], [9.356, 9.412, 23.399], [8.06, 7.662, 23.026], [9.097, 4.227, 19.256], [6.913, 2.413, 23.448], [3.793, 0.678, 19.308], [3.837, 7.58, 19.237], [0.223, 9.415, 21.928], [0.569, 0.738, 15.697], [6.587, 4.165, 21.634], [7.896, 5.959, 19.152], [1.969, 9.975, 12.589], [4.86, 1.128, 17.592], [6.583, 7.663, 21.641], [2.809, 4.165, 23.036], [9.355, 5.913, 23.396], [8.06, 4.163, 23.024], [-0.139, 5.908, 19.816], [1.315, 2.492, 16.2], [4.106, 5.916, 23.411], [7.903, 9.293, 19.447], [1.663, 5.916, 23.456], [4.077, 4.249, 19.402], [7.78, 4.061, 17.528], [7.836, 7.831, 17.222], [4.108, 9.418, 23.405], [5.469, 5.913, 21.932], [2.538, 6.239, 13.359], [7.58, 0.57, 13.971], [-0.171, 7.786, 17.918], [3.76, 2.543, 14.875], [4.596, 5.796, 12.81], [8.174, 3.242, 14.068], [5.81, 7.814, 14.537], [5.958, 4.165, 14.224], [4.466, 0.134, 13.371], [1.162, 6.009, 17.754], [10.11, 3.984, 15.416], [6.306, 5.939, 15.628], [9.269, 1.585, 15.609], [9.515, 7.845, 16.036], [2.303, 0.558, 17.835], [2.728, 9.392, 19.704], [7.736, 2.827, 11.77], [4.661, 0.876, 15.614]]}, "run_times": ["melt and quench of 2 cells with the learned potential PET-MAD, 64 runs (162 atoms): 1,901 to 6,134 s each on 4 vCPUs (AMD EPYC, Intel Xeon).", "r²SCAN relaxation, 128 runs (162 atoms): 123 to 1,045 s each on 16 vCPUs (AMD EPYC, Intel Xeon).", "HSE06 single point, 4 runs (162 atoms): 644 to 1,051 s each on 16 vCPUs (Intel Xeon)."]}